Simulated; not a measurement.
{"formula": "Ba2CuMgSb2F14", "space_group": "P-1", "property": "Mössbauer parameters", "of": {"nucleus": "121Sb"}, "method": {"name": "r²SCAN", "program": "dft", "known_error": "In our tests its isomer shifts missed 16 measured ones by 0.5 mm/s on average, and its quadrupole couplings missed 83 measured ones of various elements, three of them Sb's, by 10% in the median."}, "notes": ["The parameters are for atoms at rest. Velocities are for the γ ray of 37.13 keV. They are calculated without the U, on the structure and in the magnetic order that r²SCAN+U gave. The coupling is eQVzz, for the ground level's tabulated quadrupole moment Q of −543 mb (Stone, IAEA, INDC(NDS)-0833, 2021). A site's number counts its element's sites in the structure's order.", "The hyperfine field rests on the calculated magnetic order, leaves out its orbital and dipolar parts, and isn't given as a value. At Sb in Pd₂MnSb it was 15% too large (Phys. Rev. C 13, OSTI 7362589).", "The isomer shift is against InSb, from the density at the nucleus by a straight line that is fitted to the measured shifts of 16 sites. In our tests that line put InSb itself at +0.47 mm/s, and not at zero. How well it ranks similar crystals hasn't been tested.", "Spin–orbit coupling is left out, which can move the gradients at and beside Sb. In our tests it moved some heavy elements' by next to nothing, and Bi's in Bi₂Se₃ by over half.", "The gradients are those of the magnetic state, whose order, uneven filling of the orbitals or slight distortion can give a site a gradient or an asymmetry that the structure's symmetry forbids.", "The remaining notes are on the crystal's structure and ground state.", "In our tests on five chlorides and bromides, the gap in r²SCAN with a U was up to 1.5 eV too narrow. We have tested no fluoride, whose gap may be several eV too narrow.", "r²SCAN+U can choose the wrong magnetic order, or give one to a crystal that really has none."], "caution": "The crystal's structure or ground state is in some doubt; see the notes after the results.", "structure": {"cell": {"a": 5.115, "b": 7.589, "c": 16.432, "alpha": 88.7, "beta": 88.82, "gamma": 72.03}, "sites": [["Ba", "2i", 0.2538, 0.3377, 0.1225], ["Ba", "2i", 0.3614, 0.3542, 0.6299], ["Cu", "1a", 0, 0, 0], ["Cu", "1b", 0, 0, 0.5], ["Mg", "2i", 0.0403, 0.002, 0.771], ["Sb", "2i", 0.3774, 0.2124, 0.3681], ["Sb", "2i", 0.4321, 0.2529, 0.8764], ["F", "2i", 0.0719, 0.2085, 0.2529], ["F", "2i", 0.093, 0.2773, 0.9492], ["F", "2i", 0.0835, 0.0445, 0.1114], ["F", "2i", 0.1808, 0.4897, 0.3908], ["F", "2i", 0.2159, 0.8967, 0.4106], ["F", "2i", 0.1437, 0.3562, 0.7916], ["F", "2i", 0.2201, 0.1693, 0.511], ["F", "2i", 0.295, 0.796, 0.2442], ["F", "2i", 0.2679, 0.0247, 0.6786], ["F", "2i", 0.3637, 1.0095, 0.8353], ["F", "2i", 0.3726, 0.8588, 0.9852], ["F", "2i", 0.3027, 0.5451, 0.903], ["F", "2i", 0.3193, 0.7208, 0.5761], ["F", "2i", 0.5037, 0.3356, 0.2696]], "relaxed_in": "r²SCAN+U (U = 3 eV on Cu)", "starting_structure": "a calculated one from the Materials Project"}, "values": {"sites": {"Sb1": {"isomer_shift_mm_per_s": -9.25, "quadrupole_coupling_mm_per_s": 10.6, "Vzz_1e21_V_per_m2": -24.2, "asymmetry": 0.09, "Vzz_axis": "at 43° to its shortest bond (to F)", "contact_hyperfine_field_T": null}, "Sb2": {"isomer_shift_mm_per_s": -8.73, "quadrupole_coupling_mm_per_s": 9.99, "Vzz_1e21_V_per_m2": -22.8, "asymmetry": 0.2, "Vzz_axis": "at 34° to its shortest bond (to F)", "contact_hyperfine_field_T": null}}, "mean_isomer_shift_mm_per_s": -8.99}, "ground_state": {"method": "r²SCAN+U", "program": "dft", "energy_above_hull_meV_per_atom": 78, "magnetic_order": "ferromagnetic", "kind_of_order_is_decided_in_this_method": false}, "notes_on_the_results": {"notes": ["At Sb1 the calculation gives a contact hyperfine field of −0.5 T, counted as positive along the crystal's net spin moment.", "At Sb2 the calculation gives a contact hyperfine field of −0.4 T, counted as positive along the crystal's net spin moment.", "By Löwdin's projections, Sb1's valence shell holds 1.81 s and 1.43 p electrons, of which the p orbital along the axis of Vzz holds 0.58 electrons, and the two across it 0.42 each on average; Sb2's valence shell holds 1.78 s and 1.47 p electrons, of which the p orbital along the axis of Vzz holds 0.59 electrons, and the two across it 0.44 each on average. These counts move charge from anions to cations, so they compare only between sites with like neighbours, and to about 0.03 electron. In our tests an imbalance of under 0.2 electron followed the gradient poorly. In a few test crystals an s electron was worth about −19 mm/s of shift, and a p electron +1.", "The remaining notes are on the crystal's structure and ground state.", "The crystal's relaxation moved far from the starting structure.", "The magnetic order is undecided, since the lowest states are too close to rank with confidence.", "The electrons with a U may settle in several states, and this is the lowest that a search found in this cell."]}, "run_times": {"this_property": ["r²SCAN single point, 3 runs (40 atoms, spin-polarised): from 78 s (18 k-points) to 6.0 min (70 k-points) on 16 vCPUs, summing to 9.7 min.", "r²SCAN single point with electric field gradients (40 atoms, 70 k-points, spin-polarised): 84 s on 16 vCPUs (AMD EPYC).", "Together these used 2.9 vCPU-hours."]}}